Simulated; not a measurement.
{"material": "amorphous Si₆₁H₃₄C₅ at 2.059 g/cm³", "nominal_atomic_percent": {"C": 5.0, "H": 34.0, "Si": 61.0}, "how_its_cells_were_made": "Learned potentials (NEPs) cooled 6 melts of about 130 atoms (starting temperature 2200 to 2400 K) at 4.8 to 21 K/ps, at the stated density. Of several coolings of each, the amorphous one of lowest energy was annealed by the learned potential PET-MAD. The amorphous ones were 6 from NEP89. VASP, in r²SCAN+rVV10 without spin, then relaxed each glass's atoms at 0 K. Springs hindered gas molecules from forming while it was hot. The density is an input. So fast a quench leaves far more dangling bonds than a real film has, and the composition may really crystallise or unmix.", "caution": "Some of these results are doubtful; see the notes after them.", "remarks": ["Some of these results are doubtful; see the notes after them."], "cells": 6, "density": {"method": "It's an input.", "g_per_cm3": 2.06}, "pressure": {"method": "The static pressure at that density, in r²SCAN+rVV10 by our DFT code.", "known_error": "It was within 1.5 GPa of VASP's in 19 films. It depends on the quench, and isn't a prediction of a deposited film's stress.", "gpa": 3.0}, "thermal_conductivity": {"method": "Calculated by the harmonic theory of Allen and Feldman, in r²SCAN+rVV10 without spin, by our plane-wave PAW DFT code. That relaxed each cell's atoms again at its volume, to 0.003 eV/Å, and found its force constants by perturbation theory, at 500 eV and the k-point (¼, ¼, ¼). They were interpolated to 4×4×4 wavevectors, with the long-ranged forces of the Born charges. Those forces are left out in cells 1, 3 and 6, where the filled and empty levels at that k-point, which may be a defect's, lie within 0.5 eV, and the levels there are smeared by 0.05 eV. A mode's diffusivity sums its couplings to the others by the heat flux, and we gave that sum's delta function a Gaussian's standard deviation of 1.1 meV, which is four spacings of the lower half of the modes. The modes have Bose–Einstein statistics, and the structure is frozen at every temperature. Anharmonicity, the long free paths of sound waves, any electrons' heat and a film's interfaces are left out.", "known_error": "It failed its check, and can read far too low. For 17 films of silicon nitride, silicon and carbon at room temperature, it gave a median 0.7 of the measured value, and 0.4 to 1.0 for eight in ten. It told them apart no better than one constant does. Hydrogenated silicon came out at a third of the measured value, and a bulk diamond-like carbon at under a tenth. Three carbon films read 0.8 to 1.5 at room temperature, and 0.4 to 0.9 at 100 K.", "numerical_tests": "In tests on ten networks' cells, more k-points moved the value at 300 K by 1% or less, and the Born charges' forces by up to 3%. Twice the atoms raised silicon's by 11%. VASP's force constants, with our own sum, agreed within about 1% in one cell.", "cautions": ["Some of these results are doubtful; see the notes after them."], "at_300_k_w_per_m_k": 0.562, "its_standard_error_over_the_cells": 0.01, "by_cell_at_300_k_w_per_m_k": {"1": 0.55, "2": 0.585, "3": 0.553, "4": 0.506, "5": 0.614, "6": 0.565}, "thermal_diffusivity_at_300_k_mm2_per_s": 0.314, "by_temperature_w_per_m_k": {"100 K": 0.354, "150 K": 0.451, "200 K": 0.507, "250 K": 0.541, "300 K": 0.562, "400 K": 0.586, "500 K": 0.599, "600 K": 0.606}, "notes_on_the_results": {"cautions": ["In cells 3 and 6, halving or doubling the Gaussian changes the value at 100 K by 11 to 13%."]}}, "minimum_thermal_conductivity": {"method": "Cahill and Pohl's formula, for comparison, with the speeds of sound from Voigt's averages of VASP's r²SCAN+rVV10 elastic constants. For those a learned potential proposed how the ions follow a strain.", "known_error": "For 17 films, the value at 300 K was a median 0.75 of the measured one, and 0.55 to 1.5 for eight in ten. It told them apart no better than one constant does.", "longitudinal_and_transverse_speeds_km_per_s": [7.0, 3.94], "at_300_k_w_per_m_k": 1.1, "at_high_temperature_w_per_m_k": 1.4}, "thermodynamics": {"method": "Our harmonic sums over the same r²SCAN+rVV10 modes of our DFT code, at constant volume.", "known_error": "They weren't checked against measurements. They leave out anharmonicity, expansion, the glass transition and the configurational entropy.", "heat_capacity_j_per_g_k": {"100 K": 0.354, "150 K": 0.539, "200 K": 0.683, "250 K": 0.79, "300 K": 0.869, "400 K": 0.976, "500 K": 1.05, "600 K": 1.1}, "vibrational_entropy_at_300_k_j_per_k_and_mole_of_atoms": 16.1, "zero_point_energy_mev_per_atom": 129.0}, "vibrations": {"method": "Our sums over the same harmonic r²SCAN+rVV10 modes and Allen–Feldman diffusivities of our DFT code, with the cells pooled. A participation ratio is 1 where all atoms share a mode's energy equally.", "known_error": "They weren't checked against measurements. In four cells of various glasses, VASP's wavenumbers agreed within about 5 cm⁻¹ (root mean square). So small a cell describes the lowest band poorly, and overstates a localised mode's participation ratio.", "columns": ["per cent of the modes", "their mean diffusivity in mm²/s", "per cent of the conductivity at 300 K", "their mean participation ratio at Γ", "per cent of the infrared intensity at Γ, by the Born charges of cells 2, 4 and 5"], "by_wavenumber_per_cm": {"0 to 200": [25.9, 0.537, 68.0, 0.4, 4.0], "200 to 400": [20.0, 0.275, 23.5, 0.29, 4.8], "400 to 600": [26.0, 0.09, 8.0, 0.2, 14.9], "600 to 800": [7.6, 0.023, 0.4, 0.03, 39.4], "800 to 1000": [1.5, 0.002, 0.0, 0.03, 5.3], "1000 to 1200": [0.5, 0.0, 0.0, 0.04, 0.6], "1200 to 1400": [3.8, 0.007, 0.0, 0.06, 2.3], "1400 to 1600": [3.4, 0.007, 0.0, 0.05, 4.6], "2000 to 2200": [2.4, 0.002, 0.0, 0.01, 9.9], "2200 to 2400": [2.9, 0.002, 0.0, 0.01, 8.5], "2800 to 3000": [0.1, 0.001, 0.0, 0.03, 0.1], "3000 to 3200": [5.6, 0.002, 0.0, 0.03, 3.2], "3200 to 3400": [0.2, 0.001, 0.0, 0.02, 0.1]}}, "dielectric_response": {"method": "Perturbation theory in r²SCAN+rVV10 by our DFT code, on a shifted 2×2×2 mesh, with the ions' part from the harmonic modes at Γ. One soft mode can dominate that part in a cell, so these are medians over cells 2, 4 and 5.", "known_error": "These weren't checked against measurements, and defect levels in a quenched cell's gap can inflate them. In 16 cells the electronic constant was a median 7% above that of a method in VASP, and the static one 11%.", "electronic_dielectric_constant": 12.4, "static_dielectric_constant": 13.7, "mean_born_charges_e": {"C": -0.4, "H": -0.27, "Si": 0.19}}, "notes_on_the_results": {"caution": ["Some or all of this glass's cells have partly unmixed, into domains about as wide as a cell. So the values can depend on the cell's size, and needn't be a uniform glass's."], "remarks": ["The cells together hold free molecules, which a real film might lose: 6 C2H6, 21 CH4."]}, "run_times": ["r²SCAN+rVV10 relaxation, perturbation theory and Allen–Feldman sums in our DFT code, 3 runs (129 to 130 atoms): 1,483 to 1,690 s each on 16 vCPUs (AMD EPYC).", "r²SCAN+rVV10 relaxation, perturbation theory with a field and Allen–Feldman sums in our DFT code, 3 runs (129 to 130 atoms): 1,859 to 1,983 s each on 16 vCPUs (AMD EPYC)."]}